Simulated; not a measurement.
{"formula": "VOF", "space_group": "P2_1/c", "property": "electric field gradients and quadrupole couplings", "method": {"name": "r²SCAN+U (U = 1 eV on V)", "program": "dft", "known_error": "In our tests on 74 crystals, none a known magnet or with a U, 83 quadrupole couplings lay typically 10% from the measured ones, but small ones can be far off, and in four salts with nearly degenerate d orbitals Fe's Mössbauer splittings were mostly 1.6 to 3 times too large."}, "notes": ["The gradients are for atoms at rest. Vzz is the tensor's principal value of largest size. A coupling is the size of eQVzz/h, for the isotope's tabulated quadrupole moment Q (Stone, IAEA, INDC(NDS)-0833, 2021).", "The gradients are those of the magnetic state, whose order, uneven filling of the orbitals or slight distortion can give a site a gradient or an asymmetry that the structure's symmetry forbids. Where it makes a site's atoms differ, the largest is given. An NQR line leaves out the hyperfine field of that order, which would split it.", "The remaining notes are on the crystal's structure and ground state.", "In our tests on oxides, the gap in r²SCAN with a U missed measured ones by 0.5 eV on average, and was about as often too wide as too narrow.", "r²SCAN+U can choose the wrong magnetic order, or give one to a crystal that really has none."], "caution": "Some of these results are doubtful; see the notes after them.", "values": {"sites": {"V": {"Vzz_1e21_V_per_m2": 3.16, "asymmetry": 0.42, "Vzz_axis": "at 73° to its shortest bond (to O)", "isotope": "51V", "quadrupole_coupling_size_MHz": 3.98, "highest_NQR_line_MHz": 0.837}, "O": {"Vzz_1e21_V_per_m2": -1.59, "asymmetry": 0.81, "isotope": "17O", "quadrupole_coupling_size_MHz": 0.983, "highest_NQR_line_MHz": 0.268}, "F": {"Vzz_1e21_V_per_m2": -6.83, "asymmetry": 0.73}}}, "structure": {"cell": {"a": 5.058, "b": 4.881, "c": 5.046, "beta": 101.95}, "sites": [["V", "4e", 0.1953, 0.0327, 0.2941], ["O", "4e", 0.0439, 0.7472, 0.5097], ["F", "4e", 0.4524, 0.2015, 0.6342]], "relaxed_in": "r²SCAN+U (U = 1 eV on V)", "starting_structure": "a calculated one from the Alexandria database"}, "ground_state": {"method": "r²SCAN+U", "program": "dft", "energy_above_hull_meV_per_atom": 15, "magnetic_order": "antiferromagnetic"}, "notes_on_the_results": {"notes": ["By Löwdin's projections, V's d orbitals hold 3.21 electrons, and dxy + dx²−y² − (dxz + dyz)/2 − dz² is +0.18, with z along the axis of Vzz. These counts move charge from anions to cations, so they compare only between sites with like neighbours, and to about 0.03 electron. A positive imbalance makes Vzz more positive, but uneven p orbitals, which aren't counted, often outweigh it.", "Where the asymmetry is near 1, Vzz's sign and axis say little.", "The remaining notes are on the crystal's structure and ground state.", "The crystal lies 15 meV per atom above another structure of this formula, one from our own calculations in space group Pmn2_1.", "The electrons with a U may settle in several states, and this is the lowest that a search found in this cell."]}, "run_times": {"this_property": ["r²SCAN+U single point with electric field gradients (12 atoms, 288 k-points, spin-polarised): 51 s on 16 vCPUs (Intel Xeon).", "r²SCAN+U single point (12 atoms, 288 k-points, spin-polarised): 25 s on 16 vCPUs (AMD EPYC).", "Together these used 20 vCPU-minutes."]}}